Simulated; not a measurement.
{"formula": "Ag3BiO3", "space_group": "I4_1", "property": "point defect", "of": {"defect": "Sn on Bi's site", "site": ["Bi", "8b", 0.0986, 0.7783, 0.6299]}, "method": {"name": "DD-RSH-CAM supercell at one k-point, with the atoms held where r²SCAN left them after a search in PBEsol, and corrected for its size", "program": "VASP 6.6.1, with our DFT code for the band gap and the permittivities, and pydefect 0.10.1 for the correction", "known_error": "Seventeen donors' levels were 0.19 eV from measured ones on average, but the six deeper than 0.1 eV were 0.4 off and the worst 1.7."}, "notes": ["Only the nearest neighbours are listed, so longer bonds may be left out.", "In our tests on nine oxides of Zn, Cd or main-group metals, DD-RSH-CAM's gap was always wider than the measured one, by 0.7 eV on average. So this gap may be too wide, and levels may lie nearer one edge or both than is given.", "The remaining notes are on the crystal's structure and ground state.", "r²SCAN puts Cu's and Ag's filled d levels too high, so such a compound's gap is typically 0.8 to 1.5 eV too narrow, and can close."], "caution": "Some of these results are doubtful; see the notes after them.", "structure": {"cell": {"a": 14.276, "c": 8.783}, "sites": [["Ag", "8b", 0.0001, 0.2295, 0], ["Ag", "8b", 0.0263, 0.5886, 0.1168], ["Ag", "8b", 0.054, 0.4095, 0.7849], ["Ag", "8b", 0.0595, 0.9169, 0.2253], ["Ag", "8b", 0.1449, 0.1965, 0.7666], ["Ag", "8b", 0.1492, 0.7158, 0.2464], ["Bi", "8b", 0.0986, 0.7783, 0.6299], ["Bi", "8b", 0.0994, 0.2716, 0.3777], ["O", "8b", 0.0376, 0.9075, 0.6637], ["O", "8b", 0.0354, 0.3994, 0.3377], ["O", "8b", 0.0443, 0.2822, 0.6525], ["O", "8b", 0.0429, 0.7945, 0.3617], ["O", "8b", 0.1254, 0.245, 0.1317], ["O", "8b", 0.1277, 0.7558, 0.8762]], "relaxed_in": "r²SCAN", "starting_structure": "a measured one from the Crystallography Open Database"}, "values": {"host_band_gap_eV": 2.97, "stable_charges": [1, -1], "transition_levels": [{"charges": "+1/-1", "above_valence_band_eV": 1.88, "below_conduction_band_eV": 1.09}]}, "ground_state": {"method": "r²SCAN", "program": "our DFT code", "energy_above_hull_meV_per_atom": 3, "magnetic_order": "none"}, "notes_on_the_results": {"notes": ["Charges from +1 to −1 were calculated, in a supercell of 112 atoms whose images lie 11.0 Å apart. There, at one mean-value k-point, away from Γ, VASP relaxed ten defect structures with PBEsol, and then, with r²SCAN, the best at each charge that the defect held. A relaxation stops, often at its first step in the second functional, once it is predicted to gain under 4 meV more in the first or 8 meV in the second, and that gain is counted. One that runs out of steps may have up to 50 meV left. The size correction (after Kumagai and Oba) uses a static permittivity of 15.0 to 17.0 by axis. Of two sites it is on the one that is lowest at a charge of −1, by 0.10 eV in PBEsol. Its other charges were started only there, and on another site its levels may differ.", "VASP then ran DD-RSH-CAM on three of the defect's structures and on the perfect cell, with the atoms held. Those are the states that were stable in r²SCAN or might become so, and the hybrid hasn't tested any other charge. The valence-band top is the perfect cell's highest level, moved by r²SCAN's step from its k-point to the true top, and the gap of 3.0 eV is DD-RSH-CAM's by our DFT code. These values leave out spin–orbit coupling, which narrows the ground state's gap by 0.08 eV. DD-RSH-CAM's share of exact exchange falls from 100% at short range to 14% at long range, which is the inverse of the crystal's electronic permittivity, and is half way between at 0.4 Å.", "As the Fermi level rises through the gap, the defect's charge goes from +1 to −1. (+1/−1) lies 1.88 eV above the valence-band top and 1.09 eV below the conduction-band bottom. It takes more than one electron at once (negative U), and there the charge 0 lies 0.20 eV higher.", "Counting from the valence-band top, the study from r²SCAN's energies, in HSE06's gap of 2.6 eV, has (+1/−1) at 1.52 eV. That puts (+1/−1) 1.10 eV below HSE06's conduction-band bottom.", "At a charge of −1, it has 4 O at 2.03 to 2.49 Å, where Bi had 4 O at 2.06 to 2.50 Å. At a charge of +1, it has 5 O at 1.97 to 2.13 Å, where Bi had 4 O at 2.06 to 2.50 Å, and lies 0.3 Å off the site.", "At a charge of 0, DD-RSH-CAM leaves a force of 0.9 eV/Å, net of any in the perfect cell, on an atom of a localised state that misses being stable by 0.20 eV, so that state might gain up to some tenths of an eV by relaxing."]}, "run_times": {"this_property": ["Our DFT code, r²SCAN DFPT permittivity and Born charges with their ground state (56 atoms, 3×3×3 k-mesh, further k-points of its own for the field's response): 3.0 min on 16 vCPUs (Intel Xeon).", "Our DFT code, RPA@r²SCAN dielectric matrix at one q-point with its ground state (56 atoms, 1 k-point, 3,733 empty bands, 100 eV screening cutoff): 5.4 min on 16 vCPUs (Intel Xeon).", "Our DFT code, DD-RSH-CAM single point (56 atoms, 2×2×2 k-mesh): 5.8 min on 32 vCPUs (Intel Xeon).", "Our DFT code, DD-RSH-CAM's screened stand-in single point with band energies (56 atoms, 2×2×2 k-mesh, bands at 2 k-points): 7.8 min on 32 vCPUs (Intel Xeon).", "Our DFT code, HSE06 single point with band energies (56 atoms, 2×2×2 k-mesh, bands at 2 k-points): 8.8 min on 32 vCPUs (Intel Xeon).", "Our DFT code, r²SCAN single point with band energies (56 atoms, 24 k-points, bands at 4 k-points): 39 s on 16 vCPUs (Intel Xeon).", "Our DFT code, r²SCAN DFPT Γ-point phonons, permittivity and Born charges with their ground state (56 atoms, 3×3×3 k-mesh, further k-points of its own for the field's response): 21 min on 16 vCPUs (Intel Xeon).", "pydefect, finite-size charge corrections, 11 runs: 2 to 3 s each on 4 vCPUs (AMD EPYC), summing to 25 s.", "Its runs, timed or not, include those on the perfect crystal, and the semilocal search for the defect's structures."]}}